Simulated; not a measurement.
{"formula": "RhPd14Cu", "space_group": "Amm2", "property": "plasma frequency and Fermi velocity", "method": {"name": "r²SCAN", "program": "The DFT code and BoltzTraP2 26.3.1", "known_error": "In our tests on 28 metals, its plasma frequencies missed the measured ones by 13% in the median and were mostly too high, most of all in the magnets Fe and FeSn, at 1.7 and 2.6 times the measured."}, "notes": ["BoltzTraP2 interpolated the bands from 7515 irreducible k-points. The sums over the Fermi surface are at 300 K, without spin–orbit coupling. The plasma frequency is Drude's, unscreened. All electrons are taken to have one mean free path λ, which isn't calculated. Correlations that make electrons heavier are left out.", "These are the figures of the magnetic order that is given, and can change much with that order.", "The remaining notes are on the crystal's structure and ground state.", "r²SCAN can give a metal moments that are too large, or that the real one lacks, and can choose the wrong order."], "caution": "The crystal's structure or ground state is in some doubt; see the notes after the results.", "values": {"plasma_frequency_eV": 4.8, "rms_fermi_velocity_1e5_m_per_s": 3.53, "resistivity_times_mean_free_path_1e-16_ohm_m2": 9.89, "lowest_plasma_frequency_eV": 4.2, "highest_plasma_frequency_eV": 5.12, "resistivity_times_mean_free_path_along_best_axis_1e-16_ohm_m2": 8.37, "resistivity_times_mean_free_path_along_worst_axis_1e-16_ohm_m2": 13.3, "spin_polarisation_of_current_percent": 32}, "structure": {"cell": {"a": 9.021, "b": 5.489, "c": 9.536}, "sites": [["Rh", "2a", 0, 0, 0], ["Pd", "2b", 0.5, 0, 0.1684], ["Pd", "2b", 0.5, 0, 0.6684], ["Pd", "4c", 0.2474, 0, 0.336], ["Pd", "4c", 0.2481, 0, 0.8357], ["Pd", "4d", 0, 0.2505, 0.252], ["Pd", "4e", 0.5, 0.2495, 0.4188], ["Pd", "8f", 0.2437, 0.2492, 0.5836], ["Cu", "2a", 0, 0, 0.5003]], "relaxed_in": "r²SCAN", "starting_structure": "a calculated one from the Alexandria database"}, "ground_state": {"method": "r²SCAN", "program": "dft", "energy_above_hull_meV_per_atom": 33, "magnetic_order": "ferromagnetic"}, "notes_on_the_results": {"notes": ["The plasma frequency is 5.12 eV along b, 5.03 along c and 4.20 along a, with a root mean square of 4.80.", "The resistivity times λ is 8.37 × 10⁻¹⁶ Ω m² along b, 9.21 along c and 13.3 along a, with a harmonic mean of 9.89.", "The mean plasma frequency is 3.90 eV for the majority spin and 2.81 eV for the minority spin, which add in squares. In these sums the two spins have 0.14 and 0.91 states per eV and atom, with root-mean-square velocities of 7.81 and 2.21 × 10⁵ m/s. With one relaxation time, the current's spin polarisation is 32%, in favour of the majority spin.", "The remaining notes are on the crystal's structure and ground state.", "The ground state leaves out spin–orbit coupling, which is strong on Rh, and can change or remove the moments, and with them the order and any gap."]}, "run_times": {"this_property": ["r²SCAN single point with band energies, 61 runs (16 atoms, 1,008 k-points, spin-polarised): from 60 s (bands at 65 k-points) to 4.8 min (bands at 251 k-points) on 16 vCPUs, summing to 2.8 h.", "BoltzTraP2, band interpolation and Boltzmann transport, 5 runs (16 atoms, 48 bands): from 18 s (65 irreducible k-points) to 89 s (2,778 irreducible k-points) on 4 vCPUs (Intel Xeon), summing to 3.7 min.", "BoltzTraP2, band interpolation and Boltzmann transport (16 atoms, 48 bands, 7,515 irreducible k-points): 3.4 min on 32 vCPUs (AMD EPYC).", "Together these used 47 vCPU-hours."]}}